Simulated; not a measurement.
{"formula": "CoCrF5", "space_group": "Immm", "property": "surface energy and band edges", "of": {"face": "(0 1 0)", "termination": "F, with CoCrF3 at 1.92 Å beneath it as cut"}, "method": {"name": "r²SCAN+U (U = 2.3 eV on Co and 1 eV on Cr) on a slab", "program": "dft"}, "notes": ["The cut isn't flat, but goes round some atoms.", "The cut breaks 14.1 Co–F (2.21 to 2.22 Å) bonds per nm², for the two new faces together.", "In the slab's middle, the orbitals that have a U started from the crystal's own filling. Near its faces they went on from a thinner slab's, which had started from that too. The free atoms were slightly shaken. The outer ions' other fillings weren't searched, and one may lie lower.", "The slab is bare and stoichiometric. A learned potential (PET-OMat) chose its cut and starting positions, from which r²SCAN+U relaxed it, with its middle held.", "The remaining notes are on the crystal's structure and ground state.", "In our tests on five chlorides and bromides, the gap in r²SCAN with a U was up to 1.5 eV too narrow. We have tested no fluoride, whose gap may be several eV too narrow.", "r²SCAN+U can choose the wrong magnetic order, or give one to a crystal that really has none."], "caution": "Some of these results are doubtful; see the notes after them.", "values": {"surface_energy_J_per_m2": null, "ionisation_energy_eV": null, "electron_affinity_eV": null}, "structure": {"cell": {"a": 3.707, "b": 6.271, "c": 7.643}, "sites": [["Co", "2a", 0, 0, 0], ["Cr", "2c", 0.5, 0.5, 0], ["F", "2d", 0.5, 0, 0.5], ["F", "4h", 0, 0.306, 0.5], ["F", "4i", 0, 0, 0.2513]], "relaxed_in": "r²SCAN+U (U = 2.3 eV on Co and 1 eV on Cr)", "starting_structure": "a calculated one from the Alexandria database", "slab": {"atoms": 84, "thickness_A": 18.8, "surface_cell": {"a": 7.41, "b": 7.64, "gamma": 90.0}}}, "ground_state": {"method": "r²SCAN+U", "program": "dft", "energy_above_hull_meV_per_atom": 68, "magnetic_order": "antiferromagnetic"}, "notes_on_the_results": {"notes": ["The slab, or the cell that it's set against, may not have kept the crystal's state of spins and orbitals. So its figures are unreliable, and none is given as a value.", "The remaining notes are on the crystal's structure and ground state.", "Another structure of this formula, one built by analogy in space group C2/c, lies 7 meV per atom below the crystal."], "on_the_method": {"known_error": "None applies, since it gives no value."}}, "run_times": {"this_property": ["The learned potential PET-OMat, first guess at the structure, which DFT may not use (14 atoms): 11 s on 4 vCPUs (AMD EPYC).", "The learned potential PET-OMat, screening and relaxations of candidate slabs, 5 runs: from 96 s (at most 96 atoms, 1 face) to 11 min (at most 96 atoms, 12 faces) on 16 vCPUs (AMD EPYC), summing to 22 min.", "r²SCAN+U relaxation in a fixed cell, 10 runs (spin-polarised): from 52 s (14 atoms, 64 k-points, 7 steps) to 28 min (70 atoms, 9 k-points, cell with vacuum, 24 steps) on 16 vCPUs (Intel Xeon), summing to 1.9 h.", "r²SCAN+U single point, 3 runs (14 atoms, spin-polarised): from 20 s (63 k-points) to 25 s (64 k-points) on 4 vCPUs (Intel Xeon), summing to 67 s.", "r²SCAN+U single point, 12 runs (spin-polarised): from 69 s (56 atoms, 9 k-points, cell with vacuum) to 41 min (84 atoms, 66 k-points, cell with vacuum) on 16 vCPUs (Intel Xeon), summing to 77 min.", "r²SCAN+U single point (84 atoms, 66 k-points, spin-polarised, cell with vacuum): 27 min on 32 vCPUs (Intel Xeon).", "r²SCAN+U single point with band energies, 3 runs (9 k-points, bands at 20 k-points, spin-polarised, cell with vacuum): from 5.1 min (70 atoms) to 6.2 min (84 atoms) on 16 vCPUs (Intel Xeon), summing to 17 min.", "r²SCAN+U single point with band energies (14 atoms, 45 k-points, bands at 1 k-point, spin-polarised): 14 s on 4 vCPUs (Intel Xeon).", "HSE06 single point with band energies (14 atoms, 45 k-points, bands at 4 k-points, spin-polarised): 40 s on 16 vCPUs (Intel Xeon).", "HSE06 single point, with its SCF unconverged (56 atoms, 4 k-points, spin-polarised, cell with vacuum): 7.4 min on 16 vCPUs (AMD EPYC).", "HSE06 single point (56 atoms, 4 k-points, spin-polarised, cell with vacuum): 3.0 h on 16 vCPUs (Intel Xeon).", "Together these used 125 vCPU-hours.", "These runs were for 6 cuts of its faces together."]}}